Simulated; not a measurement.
{"formula": "MgPd4Zn2Ge", "space_group": "P4/mmm", "property": "electric field gradients and quadrupole couplings", "method": {"name": "r²SCAN", "program": "our DFT code", "known_error": "In our tests on 74 crystals, 83 quadrupole couplings of various elements lay typically 10% from the measured ones, and within 25% four times in five, though small ones can be far off."}, "notes": ["The gradients are for atoms at rest. Vzz is the tensor's principal value of largest size. A coupling is the size of eQVzz/h, for the isotope's tabulated quadrupole moment Q (Stone, IAEA, INDC(NDS)-0833, 2021). A site's number counts its element's sites in the structure's order.", "The gradient at Pd is what is left of large parts that cancel. In our repeats of gradients over 0.3 × 10²¹ V/m² that passed our other checks, our DFT code's and VASP's sizes differed by over a quarter at 3 of 36 sites of Pd and 12 of 55 of Pt."], "caution": "Some of these results are doubtful; see the notes after them.", "values": {"sites": {"Mg": {"Vzz_1e21_V_per_m2": -0.12, "asymmetry": 0.0, "isotope": "25Mg", "quadrupole_coupling_size_MHz": 0.578, "highest_NQR_line_MHz": 0.173}, "Pd": {"Vzz_1e21_V_per_m2": 0.65, "asymmetry": 0.38, "isotope": "105Pd", "quadrupole_coupling_size_MHz": 10.4, "highest_NQR_line_MHz": 3.03}, "Zn1": {"Vzz_1e21_V_per_m2": -2.08, "asymmetry": 0.0, "Vzz_axis": "along c", "isotope": "67Zn", "quadrupole_coupling_size_MHz": 6.13, "highest_NQR_line_MHz": 1.84}, "Zn2": {"Vzz_1e21_V_per_m2": 2.09, "asymmetry": 0.0, "Vzz_axis": "along c", "isotope": "67Zn", "quadrupole_coupling_size_MHz": 6.16, "highest_NQR_line_MHz": 1.85}, "Ge": {"Vzz_1e21_V_per_m2": 1.1, "asymmetry": 0.0, "isotope": "73Ge", "quadrupole_coupling_size_MHz": 5.2, "highest_NQR_line_MHz": 0.867}}}, "structure": {"cell": {"a": 4.344, "c": 6.177}, "sites": [["Mg", "1a", 0, 0, 0], ["Pd", "4i", 0, 0.5, 0.2609], ["Zn", "1b", 0, 0, 0.5], ["Zn", "1c", 0.5, 0.5, 0], ["Ge", "1d", 0.5, 0.5, 0.5]], "relaxed_in": "r²SCAN", "starting_structure": "a calculated one from the Open Quantum Materials Database"}, "ground_state": {"method": "r²SCAN", "program": "our DFT code", "energy_above_hull_meV_per_atom": 54, "magnetic_order": "none"}, "notes_on_the_results": {"notes": ["At Mg, Pd and Ge, a coarser mesh of k-points may change the gradient by up to a quarter, or by 0.04 × 10²¹ V/m² where it is small."]}, "run_times": {"this_property": ["Our DFT code, r²SCAN single point with electric field gradients (8 atoms, 3,388 k-points): 9 s on 16 vCPUs (AMD EPYC).", "Our DFT code, r²SCAN single point with electric field gradients (8 atoms, 1,694 k-points): 26 s on 4 vCPUs (AMD EPYC).", "Together these used 4.1 vCPU-minutes."]}}